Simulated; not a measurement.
{"formula": "AgCd2GaSe4", "space_group": "Pmn2_1", "property": "band gap under pressure", "method": {"name": "r²SCAN+rVV10, from cells of slightly less and more volume with the shape and atoms relaxed, at 0 K", "program": "dft", "known_error": "In our tests of r²SCAN on nine mostly stiff crystals without moments, the gap's dE/d ln V was on average 1.0 eV from the measured one and its dE/dP 7 meV per GPa, though a soft crystal's error per GPa can be many times that."}, "notes": ["The remaining notes are on the crystal's structure and ground state.", "r²SCAN+rVV10 puts Cu's and Ag's filled d levels too high, so such a compound's gap is typically 0.6 to 1.1 eV too narrow, and can close."], "structure": {"cell": {"a": 8.481, "b": 7.217, "c": 6.912}, "sites": [["Ag", "2a", 0, 0.1579, 0], ["Cd", "4b", 0.2466, 0.3252, 0.495], ["Ga", "2a", 0, 0.8228, 0.4997], ["Se", "2a", 0, 0.1367, 0.6183], ["Se", "2a", 0, 0.822, 0.1513], ["Se", "4b", 0.2369, 0.6744, 0.6128]], "relaxed_in": "r²SCAN+rVV10", "starting_structure": "a calculated one from the Open Quantum Materials Database"}, "values": {"gap_slope_with_pressure_meV_per_GPa": 41.0, "gap_slope_with_log_volume_eV": -2.31, "least_direct_gap_slope_with_log_volume_eV": -2.31, "hydrostatic_bulk_modulus_GPa": 56.4}, "ground_state": {"method": "r²SCAN+rVV10", "program": "dft", "energy_above_hull_meV_per_atom": 2, "band_gap_eV": 0.98, "magnetic_order": "none"}, "notes_on_the_results": {"notes": ["With 2% less and more volume (steps of 0.02 in ln V), and the shape and atoms relaxed, the pressure changes by +1.18 and −1.08 GPa, which is a bulk modulus of 56.4 GPa. Each 1% of volume changes a by 0.36%, b by 0.35% and c by 0.29%.", "The r²SCAN+rVV10 gap changes by +46 meV when squeezed and by −46 meV when stretched, so dE/d ln V is −2.31 eV and dE/dP is 41.0 meV per GPa.", "The gap stays direct, so the least direct gap has nearly the same slope."]}, "run_times": {"this_property": ["r²SCAN+rVV10 relaxation in a fixed cell, 6 runs (16 atoms, 96 k-points): from 21 s (1 step) to 45 s (4 steps) on 16 vCPUs (AMD EPYC), summing to 3.2 min.", "r²SCAN+rVV10 single point with band energies, 3 runs (16 atoms, bands at 30 k-points): from 14 s (24 k-points) to 16 s (54 k-points) on 16 vCPUs (AMD EPYC), summing to 46 s.", "Together these used 63 vCPU-minutes."]}}